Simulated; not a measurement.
{"formula": "ZnBeSe2", "space_group": "I-42d", "property": "dielectric response", "method": {"name": "r²SCAN perturbation theory, at 0 K", "program": "dft", "known_error": "In our tests against measurements, in r²SCAN, electronic permittivities of main-group and closed-shell compounds were typically 4% too high (65 crystals), and static ones under 20 were 4% off (85, mostly measured at room temperature)."}, "notes": ["The indices and the reflectance, at normal incidence, hold well below the gap and above the vibrations, and the polarisability is by Clausius and Mossotti's relation. A single permittivity is a mean over directions, and the single index and the reflectance follow from the mean electronic permittivity. The principal indices are listed lowest first, and the birefringence is their spread.", "Tensors have x along a and y in the plane of a and b, and a Born tensor is that of the atom at its site's listed position, with a row for each direction of the field.", "The listed frequencies are harmonic, at Γ and transverse, with each degenerate set given once. Stability away from Γ wasn't calculated.", "The static permittivity is for a cell that keeps its shape, so it leaves out any part from a piezoelectric strain.", "The remaining notes are on the crystal's structure and ground state.", "The gap in r²SCAN is typically 20 to 30% too narrow, by our tests."], "caution": "Some of these results are doubtful; see the notes after them.", "structure": {"cell": {"a": 5.434, "c": 10.711}, "sites": [["Zn", "4a", 0, 0, 0], ["Be", "4b", 0, 0, 0.5], ["Se", "8d", 0.2815, 0.25, 0.125]], "relaxed_in": "r²SCAN", "starting_structure": "a calculated one, made by putting other elements into a structure from the Materials Project or the Crystallography Open Database and relaxing it with the learned potential PET-OMat"}, "values": {"static_permittivity": 8.65, "electronic_permittivity": 5.99, "ionic_permittivity": 2.66, "refractive_index": 2.45, "principal_refractive_indices": [2.428, 2.459, 2.459], "birefringence": 0.031, "reflectance_below_the_gap": 0.176, "electronic_polarisability_Å3_per_formula_unit": 11.8, "static_permittivity_tensor": [[8.68, 0, 0], [0, 8.68, 0], [0, 0, 8.58]], "electronic_permittivity_tensor": [[6.04, 0, 0], [0, 6.04, 0], [0, 0, 5.89]], "born_charges_e": [{"site": "Zn", "mean": 2.0, "tensor": [[2.04, -0.1, 0], [0.1, 2.04, 0], [0, 0, 1.91]]}, {"site": "Be", "mean": 1.71, "tensor": [[1.67, 0.11, 0], [-0.11, 1.67, 0], [0, 0, 1.77]]}, {"site": "Se", "mean": -1.85, "tensor": [[-1.85, 0, 0], [0, -1.87, 0.18], [0, 0.16, -1.84]]}], "infrared_active_frequencies_cm-1": [90, 122, 145, 211, 218, 222, 440, 454, 483], "permittivity_that_each_adds": [0.03, 0.24, 0.31, 0.64, 0.11, 0.24, 0.12, 0.42, 0.56], "other_optical_frequencies_cm-1": [115, 189, 190, 208, 228, 512], "highest_polar_longitudinal_frequency_cm-1": 519}, "ground_state": {"method": "r²SCAN", "program": "dft", "energy_above_hull_meV_per_atom": 10, "magnetic_order": "none"}, "notes_on_the_results": {"notes": ["The k-mesh may be coarse for the vibrations. It wasn't refined further, since a small error in their forces would change the static permittivity by under 4%.", "Of the 2.66 that the ions add to the mean permittivity, 0.64 comes from the vibration at 211 cm⁻¹ (kinetic energy 55% Zn and 44% Se), 0.56 from that at 483 cm⁻¹ (96% Be) and 0.42 from that at 454 cm⁻¹ (90% Be). The lowest vibration that adds 0.1 or more is at 122 cm⁻¹ (52% Se and 42% Zn), and adds 0.24. The polar vibrations' mean frequency, weighted by what each adds and taken over inverse squares, is 214 cm⁻¹. That leaves out those under 122 cm⁻¹, which together add only 0.03.", "The lowest optical vibration's kinetic energy is 54% Zn and 45% Se, and the highest one's 97% Be."]}, "run_times": {"this_property": ["r²SCAN DFPT Γ-point phonons, permittivity and Born charges with their ground state (8 atoms, 75 k-points, 75-point k-mesh for the density and further k-points of its own for the field's response): 17 s on 16 vCPUs (AMD EPYC)."]}}